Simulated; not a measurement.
{"formula": "SrMgBe2F8", "space_group": "C2/m", "property": "electric field gradients and quadrupole couplings", "method": {"name": "r²SCAN", "program": "dft", "known_error": "In our tests on 74 crystals, 83 quadrupole couplings of various elements lay typically 10% from the measured ones, and within 25% four times in five, though small ones can be far off."}, "notes": ["The gradients are for atoms at rest. Vzz is the tensor's principal value of largest size. A coupling is the size of eQVzz/h, for the isotope's tabulated quadrupole moment Q (Stone, IAEA, INDC(NDS)-0833, 2021). A site's number counts its element's sites in the structure's order.", "The remaining notes are on the crystal's structure and ground state.", "The gap of a halide in r²SCAN is typically 25 to 35% too narrow, by our tests."], "structure": {"cell": {"a": 7.923, "b": 5.241, "c": 7.208, "beta": 93.43}, "sites": [["Sr", "2a", 0, 0, 0], ["Mg", "2c", 0, 0, 0.5], ["Be", "4i", 0.3706, 0, 0.7197], ["F", "4i", 0.2384, 0, 0.5606], ["F", "4i", 0.3029, 0, 0.9181], ["F", "8j", 0.0191, 0.2538, 0.2925]], "relaxed_in": "r²SCAN", "starting_structure": "a calculated one from the Alexandria database"}, "values": {"sites": {"Sr": {"Vzz_1e21_V_per_m2": -7.87, "asymmetry": 0.39, "isotope": "87Sr", "quadrupole_coupling_size_MHz": 58.1, "highest_NQR_line_MHz": 9.55}, "Mg": {"Vzz_1e21_V_per_m2": -1.71, "asymmetry": 0.36, "Vzz_axis": "towards a neighbouring F", "isotope": "25Mg", "quadrupole_coupling_size_MHz": 8.24, "highest_NQR_line_MHz": 2.41}, "Be": {"Vzz_1e21_V_per_m2": -0.176, "asymmetry": 0.03, "isotope": "9Be", "quadrupole_coupling_size_MHz": 0.225, "highest_NQR_line_MHz": 0.112}, "F1": {"Vzz_1e21_V_per_m2": 7.99, "asymmetry": 0.36}, "F2": {"Vzz_1e21_V_per_m2": 4.88, "asymmetry": 0.13}, "F3": {"Vzz_1e21_V_per_m2": 5.61, "asymmetry": 0.63}}}, "ground_state": {"method": "r²SCAN", "program": "dft", "energy_above_hull_meV_per_atom": 31, "magnetic_order": "none"}, "run_times": {"this_property": ["r²SCAN single point with electric field gradients (12 atoms, 288 k-points): 22 s on 4 vCPUs (Intel Xeon)."]}}